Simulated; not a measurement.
{"formula": "Fe2GeO4", "space_group": "I4_1/a", "property": "a calculation that gave no result", "of": {"calculation": "a search for hops corrected by DFT", "settings": {"ion": "O", "by": "interstitial", "directions": 3}}, "method": {"name": "a search for hops corrected by DFT, for the crystal as relaxed in r²SCAN+U (U = 2.5 eV on Fe)", "program": "UPET 0.3.1, and the DFT code"}, "notes": ["The remaining notes are on the crystal's structure and ground state.", "In our tests on oxides, the gap in r²SCAN with a U missed measured ones by 0.5 eV on average, and was about as often too wide as too narrow.", "r²SCAN+U can choose the wrong magnetic order, or give one to a crystal that really has none.", "With a U, an order of the d orbitals can distort a crystal far more than it really does."], "caution": "The crystal's structure or ground state is in some doubt; see the notes after the results.", "structure": {"origin_choice": 2, "cell": {"a": 5.953, "c": 8.469}, "sites": [["Fe", "8c", 0, 0, 0], ["Ge", "4b", 0, 0.25, 0.625], ["O", "16f", 0.0054, 0.0062, 0.7463]], "relaxed_in": "r²SCAN+U (U = 2.5 eV on Fe)", "starting_structure": "a measured one from the Crystallography Open Database"}, "ground_state": {"method": "r²SCAN+U", "program": "dft", "energy_above_hull_meV_per_atom": 0, "magnetic_order": "antiferromagnetic"}, "notes_on_the_results": {"notes": ["No barrier is given for interstitial O in all three directions, since DFT didn't settle the saddle in 10 steps from the learned potential's structure. The search ran in the learned potential PET-OMat, in a supercell of 56 atoms that repeats every 8.4 Å, with the crystal's lattice held. The interstitial is made by adding O²⁻, against a uniform background charge. O has covalent bonds here, so a real interstitial may take a lower charge. As the potential relaxes it in this supercell, without DFT, the interstitial can rest in several forms. Form A is a pair of O atoms 2.33 Å apart that share one O site. Form B, which is 0.02 eV higher, is a pair of O atoms 2.33 Å apart that share one O site. Form C, which is 0.06 eV higher, is at (0.02, 0.42, 0.42), with 2 Ge at 1.85 to 1.89 Å, 2 Fe at 2.15 to 2.21 Å and 3 O at 2.19 to 2.34 Å. Form D, which is 0.07 eV higher, is at (0.17, 0.26, 0.82), with 2 Ge at 1.85 Å, 2 Fe at 2.17 to 2.20 Å and 3 O at 2.14 to 2.29 Å. Form E, which is 0.11 eV higher, is at (0.17, 0.77, 0.17), with 2 Ge at 1.86 to 1.90 Å, 2 Fe at 2.11 to 2.18 Å and 3 O at 2.18 to 2.32 Å. Form F, which is 0.14 eV higher, is at (0.39, 0.04, 0.05), with 2 Ge at 1.84 to 1.90 Å, 2 Fe at 2.12 to 2.18 Å and 3 O at 2.16 to 2.31 Å. Form G is 0.47 eV higher and H is 0.47 eV higher. In r²SCAN+U, form B is the lowest, and form A is 0.02 eV higher, form C is 0.03 eV higher, form E is 0.05 eV higher, form D is 0.07 eV higher and form F is 0.07 eV higher. Energies are counted from the interstitial's lowest form, and the potential's values, in the same supercell, are in brackets. Those values, all of the potential's other figures below and the lengths of the hops come from structures that the potential relaxed and DFT didn't. The potential's figures are counted from its own lowest form, which it puts 0.02 eV below the one that is lowest in r²SCAN+U. The interstitial's hops calculated in r²SCAN+U are one from form B to form A, in which 3 atoms move, but not in step, by 2.31, 1.30 and 1.27 Å, with its saddle at 0.16 eV (0.14); one from form B to form F, of 1.30 Å, at 0.17 eV (0.16); one from form B to form F, in which 2 atoms move together, by 1.64 and 1.24 Å, at 0.17 eV (0.16); one from form A to form E, in which 2 atoms move together, by 1.64 and 1.27 Å, at 0.19 eV (0.17); one from form C to form D, of 2.80 Å, at 0.34 eV (0.16). DFT's steps broke off before they had settled the saddle at 0.17 eV, the saddle at 0.34 eV and the saddle at 0.16 eV, so each of those energies is only the last step's, and is no result. The potential's own energies, on structures that it relaxed and DFT didn't, give 0.17 eV in this supercell. DFT has no energy for the saddle that limits the path, so none of its figures counts as a value. In the supercell the potential has 0.14 eV for the saddle that limits its own easiest path, and on the same structures, with no atom moved, a second potential, MACE-MPA-0, has 0.11 eV.", "The remaining notes are on the crystal's structure and ground state.", "The crystal's structure is within 0.1 Å of space group Fd-3m.", "The crystal's relaxation began in space group Fd-3m with 14 atoms in the primitive cell, and didn't keep that symmetry.", "Learned potentials relaxed some other structures of this formula and put them higher, and DFT didn't calculate them, so one may still be lower.", "The lowest calculated mixture of competing phases rests on the fitted energy of Fe, with which that metal's compounds are usually off by 0.1 eV for each of its atoms, and seldom by over 0.3. Alloys and other metal-rich compounds of Fe are left out in r²SCAN+U, and one of them might lower the mixture."]}, "run_times": {"this_calculation": ["The learned potential PET-OMat, relaxations and nudged elastic bands for an interstitial's hops, then single points of the smaller cell in MACE-MPA-0 (57 atoms, at least 20 paths, minima and saddles relaxed again with 281 atoms): 3.9 h on 16 vCPUs (Intel Xeon).", "The learned potential PET-OMat, finite-difference Hessian to precondition DFT's steps, 11 runs (57 atoms): 26 to 55 s each on 4 vCPUs, summing to 7.3 min.", "r²SCAN+U single point, 59 runs (57 atoms, 1 k-point, spin-polarised, charged cell): 44 s to 2.5 min each on 4 vCPUs, summing to 83 min.", "Together these used 68 vCPU-hours."]}}